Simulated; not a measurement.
{"formula": "Rb2Pb3O6", "space_group": "C2/m", "property": "effective masses", "method": {"name": "r²SCAN without spin–orbit coupling or phonons, as the bare bands' conductivity masses, averaged over each edge's carriers at 300 K", "program": "The DFT code and BoltzTraP2 26.3.1", "known_error": "We have no test on bands as narrow as its holes', whose masses depend strongly on the functional, and whose real carriers often hop as small polarons, while in our tests the electrons' masses of 12 semiconductors were 8% off HSE06's."}, "notes": ["A carrier's mass is the harmonic mean over directions.", "The distance to the next band is the least at one k-point, among the states within 0.1 eV of the edge.", "Coordinates of k are in the reciprocal axes of the conventional cell.", "The remaining notes are on the crystal's structure and ground state.", "The gap in r²SCAN is typically 20 to 30% too narrow, by our tests."], "caution": "Some of these results are doubtful; see the notes after them.", "structure": {"cell": {"a": 5.974, "b": 10.471, "c": 6.899, "beta": 105.36}, "sites": [["Rb", "4g", 0, 0.1619, 0], ["Pb", "2c", 0, 0, 0.5], ["Pb", "4h", 0, 0.3351, 0.5], ["O", "4i", 0.3152, 0, 0.3227], ["O", "8j", 0.2349, 0.1882, 0.6767]], "relaxed_in": "r²SCAN", "starting_structure": "a calculated one from the Alexandria database"}, "values": {"electron_mass_mₑ": 2.8, "electron_masses_by_direction_mₑ": {"at 4° from c": 2.5, "along b": 3.0, "at 4° from the normal to the bc plane": 3.1}, "electron_density_of_states_mass_mₑ": 4.6, "effective_density_of_conduction_states_at_300_K_per_cm3": 2.5e+20, "conduction_bottom_at": "near k = (0, 0.37, 0)", "distance_to_the_next_conduction_band_eV": 1.3, "hole_mass_mₑ": 8.8, "hole_masses_by_direction_mₑ": {"at 4° from the normal to the bc plane": 5.3, "along b": 9.3, "at 4° from c": 22}, "hole_density_of_states_mass_mₑ": 17, "effective_density_of_valence_states_at_300_K_per_cm3": 1.8e+21, "valence_top_at": "zone-boundary point k = (0.5, 0.5, 0)", "distance_to_the_next_valence_band_eV": 1.25}, "ground_state": {"method": "r²SCAN", "program": "dft", "energy_above_hull_meV_per_atom": 56, "magnetic_order": "none"}, "notes_on_the_results": {"notes": ["HSE06 puts the conduction bottom at Γ, so the electrons' masses may differ from these."]}, "run_times": {"this_property": ["r²SCAN single point with band energies, 2 runs (11 atoms, 48 k-points): 8 s (bands at 2 k-points) and 15 s (bands at 77 k-points) on 4 vCPUs (Intel Xeon).", "r²SCAN single point with band energies, 4 runs (11 atoms, 48 k-points): from 9 s (bands at 290 k-points) to 11 s (bands at 320 k-points) on 16 vCPUs (Intel Xeon), summing to 38 s.", "BoltzTraP2, band interpolation and Boltzmann transport (11 atoms, 2 bands, 592 irreducible k-points): 6 s on 4 vCPUs (AMD EPYC).", "Together these used 12 vCPU-minutes."]}}